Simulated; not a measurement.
{"material": "amorphous Si₈₄B₁₆ oxynitride with 74% N", "nominal_atomic_percent": {"B": 6.66, "N": 43.19, "O": 15.17, "Si": 34.98}, "how_its_cells_were_made": "The learned potential PET-MAD-S 1.6 cooled 6 melts of about 102 atoms (starting temperature 4000 to 4300 K) at 110 to 120 K/ps, with its pressure corrected to DFT's, to 45% of their starting temperature, and then to 300 K in a few ps. VASP, in r²SCAN+rVV10 without spin, then relaxed each glass's atoms and volume at 0 K. Springs kept the hot anions from pairing. So fast a quench leaves more disorder than a real glass has, and the composition may really crystallise or unmix.", "cell": "Number 2 of 6. One cell's values scatter about the glass's.", "atoms_in_the_cell": {"B": 7, "N": 43, "O": 16, "Si": 35}, "structure": {"method": "A learned potential's quench, last relaxed in r²SCAN+rVV10 by our DFT code.", "cubic_cell_side_angstrom": 10.369, "positions_angstrom": {"B": [[0.95, 4.84, 4.89], [8.2, 8.79, 3.92], [0.41, 2.38, 8.34], [3.08, 2.09, 8.88], [3.06, 6.16, 5.17], [7.01, 3.55, 6.91], [2.62, 10.22, 2.14]], "N": [[2.69, 9.97, 3.6], [8.9, 5.44, 9.08], [2.96, 10.31, 6.49], [5.67, 0.94, 6.77], [10.25, 5.96, 2.17], [3.39, 1.91, 5.07], [3.7, 5.17, 8.72], [5.81, 1.14, 4.01], [6.14, 0.73, 1.16], [8.09, 7.79, 2.94], [1.52, 0.46, 1.42], [1.77, 9.48, 8.87], [8.11, 6.08, 6.73], [6.42, 5.52, 9.46], [8.68, 8.42, 5.28], [5.79, 4.25, 6.88], [3.68, 9.65, 1.29], [6.88, 7.82, 7.85], [4.04, 7.03, 10.36], [3.81, 5.22, 5.94], [5.07, 4.41, 0.84], [8.0, 0.78, 6.18], [10.3, 0.27, 9.91], [5.29, 7.78, 2.52], [0.7, 8.06, 3.94], [6.17, 6.63, 5.11], [2.28, 4.45, 1.56], [7.89, 3.42, 0.38], [5.6, 3.91, 4.15], [7.77, 2.53, 2.95], [0.18, 4.97, 6.04], [1.37, 6.34, 9.49], [0.44, 0.21, 5.13], [3.57, 7.49, 4.74], [7.34, 5.94, 1.59], [7.19, 8.66, 0.33], [7.41, 0.15, 8.99], [3.68, 2.64, 7.72], [7.53, 2.87, 8.1], [8.7, 0.75, 1.44], [2.38, 7.57, 2.2], [7.87, 3.58, 5.72], [3.47, 1.26, 9.95]], "O": [[10.08, 3.13, 9.19], [9.77, 9.9, 7.41], [10.21, 8.66, 1.45], [0.71, 3.94, 3.85], [1.64, 1.95, 8.92], [10.22, 3.18, 1.64], [9.65, 7.96, 8.97], [1.93, 5.77, 4.57], [4.04, 2.45, 2.48], [7.72, 10.09, 3.68], [1.14, 8.3, 6.49], [8.36, 5.06, 3.95], [5.99, 9.05, 5.2], [0.02, 2.03, 7.11], [5.05, 9.57, 9.38], [3.28, 7.65, 7.74]], "Si": [[0.06, 8.78, 5.32], [5.43, 5.11, 5.43], [10.23, 6.45, 9.1], [3.85, 7.94, 1.43], [7.37, 7.5, 6.12], [6.52, 0.3, 5.34], [9.71, 0.75, 6.34], [2.9, 6.69, 9.02], [3.72, 3.79, 1.64], [6.96, 0.96, 2.74], [8.62, 6.15, 2.69], [6.78, 4.7, 0.6], [6.54, 8.97, 9.06], [4.01, 1.32, 6.62], [2.23, 0.51, 4.98], [4.66, 0.21, 0.28], [6.85, 7.64, 1.71], [7.32, 3.65, 4.12], [7.16, 1.21, 7.67], [7.5, 0.06, 0.34], [2.39, 8.95, 7.37], [10.27, 10.27, 1.18], [0.04, 9.4, 8.79], [0.66, 7.5, 2.3], [8.76, 2.55, 1.57], [0.79, 4.38, 2.28], [4.78, 5.55, 9.93], [8.57, 3.7, 9.2], [2.4, 8.26, 3.77], [7.5, 6.24, 8.34], [4.64, 2.38, 4.0], [4.12, 4.28, 7.37], [8.95, 4.92, 5.82], [5.21, 7.81, 4.31], [1.77, 0.48, 10.0]]}}, "density": {"method": "The volume that VASP's r²SCAN+rVV10 gave after the learned potential's quench.", "known_error": "It was 4% from the measured density (root mean square) in 45 oxide glasses and dense films.", "g_per_cm3": 2.86}, "thermal_conductivity": {"method": "Calculated by the harmonic theory of Allen and Feldman, in r²SCAN+rVV10 without spin, by our plane-wave PAW DFT code. That relaxed the cell's atoms again at its volume, to 0.003 eV/Å, and found its force constants by perturbation theory, at 500 eV and Γ. They were interpolated to 4×4×4 wavevectors, with the long-ranged forces of the Born charges. A mode's diffusivity sums its couplings to the others by the heat flux, and we gave that sum's delta function a Gaussian's standard deviation of 1.9 meV, which is four spacings of the lower half of the modes. The modes have Bose–Einstein statistics, and the structure is frozen at every temperature. Anharmonicity, the long free paths of sound waves, any electrons' heat and a film's interfaces are left out.", "known_error": "It usually reads low, and it failed its check on films. For about 55 bulk oxide glasses at room temperature, it gave a median 0.8 of the measured value, and 0.65 to 1.1 for eight in ten. About a quarter of those were measured as diffusivities, which we multiplied by our own heat capacities. For 19 oxide and nitride films the median was 0.8 too, but that range was 0.5 to 1.6, and it predicted the changes between one laboratory's films no better than assuming none. In–Zn and In–Ga–Zn oxides read 0.45 to 0.75, and no oxide of Hf or Zr could be checked. Other temperatures are nearly unchecked, and the cold values can be much lower still, as Si₃N₄'s was at 100 K.", "cautions": ["Some of these results are doubtful; see the notes after them."], "at_300_k_w_per_m_k": 1.25, "along_x_y_and_z_at_300_k_w_per_m_k": [1.3, 1.11, 1.32], "by_temperature_w_per_m_k": {"100 K": 0.455, "150 K": 0.734, "200 K": 0.953, "250 K": 1.12, "300 K": 1.25, "400 K": 1.42, "500 K": 1.52, "600 K": 1.59}, "notes_on_the_results": {"cautions": ["In this cell, halving or doubling the Gaussian changes the value at 100 K by 10%."]}}, "dielectric_response": {"method": "Perturbation theory in r²SCAN+rVV10 by our DFT code, on a shifted 2×2×2 mesh, with the ions' part from the harmonic modes at Γ. One soft mode can dominate that part in a cell.", "known_error": "These weren't themselves checked against measurements. In 356 oxide cells both constants were a median 2% above those of a method in VASP, whose static constant erred by about 25% against measured oxides. That one was 1.6 to 1.8 times too high for five of nine films with much La or Zr, and only 0.4 to 0.6 of the four highest measured constants, those of Nb₂O₅, SrTa₂O₆, LaLuO₃ and a bismuth borate.", "electronic_dielectric_constant": 3.65, "static_dielectric_constant": 7.64, "mean_born_charges_e": {"B": 2.3, "N": -2.32, "O": -1.98, "Si": 3.29}}, "run_times": ["r²SCAN+rVV10 relaxation, perturbation theory with a field and Allen–Feldman sums in our DFT code (101 atoms): 378 s on 16 vCPUs (AMD EPYC)."]}